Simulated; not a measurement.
{"formula": "Fe2P2O7", "space_group": "P-1", "property": "Raman spectrum", "method": {"name": "harmonic modes at Γ, from force constants by displacements in r²SCAN+U", "program": "The DFT code, with our own scripts for the modes and their symmetries", "known_error": "In our tests on 11 magnets with a gap, ten of them with a U, half of 62 measured Raman lines were met within 1.2%, and nine in ten within 3.8%."}, "notes": ["Only a few kinds of bond are examined in naming a mode's motion, so it may also stretch others.", "Scattering by magnons is left out.", "Wavevectors q are in the reciprocal axes of the conventional cell.", "The remaining notes are on the crystal's structure and ground state.", "In our tests on oxides, the gap in r²SCAN with a U missed measured ones by 0.5 eV on average, and was about as often too wide as too narrow.", "r²SCAN+U can choose the wrong magnetic order, or give one to a crystal that really has none."], "caution": "Some of these results are doubtful; see the notes after them.", "values": {"lines_allowed_by_symmetry": 15, "strongest_line_cm-1": null, "strongest_line_percent_of_area": null, "strongest_line_efficiency_1e-9_per_cm_per_sr": null, "total_efficiency_1e-9_per_cm_per_sr": null, "lines": [{"frequency_cm-1": 127, "symmetry": "Ag", "kinetic_energy_and_motion": "Fe 97%"}, {"frequency_cm-1": 161, "symmetry": "Ag", "kinetic_energy_and_motion": "Fe 64%, O 22%"}, {"frequency_cm-1": 187, "symmetry": "Ag", "kinetic_energy_and_motion": "Fe 70%, O 19%"}, {"frequency_cm-1": 206, "symmetry": "Ag", "kinetic_energy_and_motion": "O 86%; turns P₂O₇ groups"}, {"frequency_cm-1": 277, "symmetry": "Ag", "kinetic_energy_and_motion": "O 64%, Fe 24%; turns P₂O₇ groups"}, {"frequency_cm-1": 334, "symmetry": "Ag", "kinetic_energy_and_motion": "O 69%, P 18%"}, {"frequency_cm-1": 380, "symmetry": "Ag", "kinetic_energy_and_motion": "O 94%; bends P₂O₇ groups"}, {"frequency_cm-1": 396, "symmetry": "Ag", "kinetic_energy_and_motion": "O 83%; bends P₂O₇ groups"}, {"frequency_cm-1": 406, "symmetry": "Ag", "kinetic_energy_and_motion": "O 85%; bends P₂O₇ groups"}, {"frequency_cm-1": 525, "symmetry": "Ag", "kinetic_energy_and_motion": "O 62%, P 35%; bends P₂O₇ groups"}, {"frequency_cm-1": 558, "symmetry": "Ag", "kinetic_energy_and_motion": "O 76%, P 23%; bends P₂O₇ groups"}, {"frequency_cm-1": 714, "symmetry": "Ag", "kinetic_energy_and_motion": "P 62%, O 38%; stretches P–O symmetrically"}, {"frequency_cm-1": 1044, "symmetry": "Ag", "kinetic_energy_and_motion": "O 81%, P 19%; stretches P–O symmetrically"}, {"frequency_cm-1": 1089, "symmetry": "Ag", "kinetic_energy_and_motion": "O 60%, P 40%; stretches P–O antisymmetrically"}, {"frequency_cm-1": 1102, "symmetry": "Ag", "kinetic_energy_and_motion": "O 57%, P 43%; stretches P–O antisymmetrically"}], "optical_modes_by_where_symmetry_allows_them": {"Raman": "15Ag", "infrared": "15Au"}}, "structure": {"cell": {"a": 4.503, "b": 5.253, "c": 5.525, "alpha": 103.7, "beta": 97.93, "gamma": 99.09}, "sites": [["Fe", "2i", 0.4826, 0.318, 0.6991], ["P", "2i", 0.0914, 0.784, 0.7868], ["O", "1a", 0, 0, 0], ["O", "2i", 0.2126, 0.3812, 0.3698], ["O", "2i", 0.2757, 0.9351, 0.6355], ["O", "2i", 0.2786, 0.6223, 0.9195]], "relaxed_in": "r²SCAN+U (U = 2.5 eV on Fe)", "starting_structure": "a measured one from the Crystallography Open Database"}, "ground_state": {"method": "r²SCAN+U", "program": "dft", "energy_above_hull_meV_per_atom": 0, "magnetic_order": "antiferromagnetic"}, "notes_on_the_results": {"notes": ["The lines' areas aren't calculated. The DFT code gives a magnet's only in a GGA, and in PBEsol without a U this one has no gap, or almost none.", "Its harmonic spectrum, by frozen waves, has a mode of 45i cm⁻¹ at q = (1/2, 1/2, 0), so the crystal may distort at 0 K, and all of this is for the undistorted structure."]}, "run_times": {"this_property": ["r²SCAN+U finite-difference Γ-point phonons with their ground state (22 atoms, 40 k-points, spin-polarised): 10 min on 16 vCPUs (AMD EPYC).", "PBEsol single point (22 atoms, 40 k-points, spin-polarised): 19 s on 4 vCPUs (Intel Xeon).", "Together these used 2.8 vCPU-hours."]}}